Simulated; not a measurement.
{"formula": "BaMg12Au6", "space_group": "R-3m", "property": "Mössbauer parameters", "of": {"nucleus": "197Au"}, "method": {"name": "r²SCAN", "program": "dft", "known_error": "Those of linear gold(I) were 11 to 38% too small, and those of square-planar gold(III) up to 1.9 mm/s off, most of all where the measured one is near zero."}, "notes": ["Spin–orbit coupling is left out, which can move the gradients at and beside Au. In our tests it moved some heavy elements' by next to nothing, and Bi's in Bi₂Se₃ by over half.", "The line was fitted to shifts from −1.47 to +2.45 mm/s, so one outside that range may be further off."], "structure": {"cell": {"a": 12.332, "c": 9.698}, "sites": [["Ba", "3a", 0, 0, 0], ["Mg", "18g", 0.3762, 0, 0.5], ["Mg", "18h", 0.0905, 0.9095, 0.3517], ["Au", "18h", 0.146, 0.854, 0.607]], "relaxed_in": "r²SCAN", "starting_structure": "a calculated one from the Alexandria database"}, "values": {"sites": {"Au": {"isomer_shift_mm_per_s": null, "quadrupole_splitting_mm_per_s": -0.85, "Vzz_1e21_V_per_m2": -8.04, "asymmetry": 0.06, "Vzz_axis": "at 60° to its shortest bond (to Mg)"}}}, "ground_state": {"method": "r²SCAN", "program": "dft", "energy_above_hull_meV_per_atom": 33, "magnetic_order": "none"}, "notes_on_the_results": {"notes": ["The parameters are for atoms at rest. Velocities are for the γ ray of 77.3 keV. The splitting has the sign of eQVzz, for the ground level's tabulated quadrupole moment Q of +547 mb (Stone, IAEA, INDC(NDS)-0833, 2021).", "At Au the isomer shift comes out as +6.11 mm/s.", "At Au, a coarser mesh of k-points changes the quadrupole splitting by 0.06 mm/s.", "By Löwdin's projections in the DFT code, Au's d orbitals hold 9.84 electrons, and dxy + dx²−y² − (dxz + dyz)/2 − dz² is 0.00, with z along the axis of Vzz. These counts move charge from anions to cations, so they compare only between sites with like neighbours, and to about 0.03 electron. A positive imbalance makes Vzz more positive, but uneven p orbitals, which aren't counted, often outweigh it.", "The isomer shift is against a source in Pt, from the density at the nucleus by a straight line that is fitted to the measured shifts of 12 sites. It misses those by nearly a fifth of their range, so the shift isn't given as a value."]}, "run_times": {"this_property": ["r²SCAN single point with electric field gradients (19 atoms, 8×8×8 k-mesh): 3.1 min on 4 vCPUs (Intel Xeon).", "r²SCAN single point with electric field gradients on a coarser k-mesh as a check (19 atoms, 208 k-points): 66 s on 4 vCPUs (Intel Xeon).", "r²SCAN single point (19 atoms, 208 k-points): 26 s on 16 vCPUs (Intel Xeon).", "Together these used 24 vCPU-minutes."]}}